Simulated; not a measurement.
{"formula": "Ba2AgZn5", "space_group": "Cmcm", "property": "optical response and colour of a metal", "method": {"name": "r²SCAN", "program": "dft", "known_error": "In our tests on 21 metals, its reflectance near 633 nm missed the measured one by 4 percentage points in the median, but by 19 to 28 in copper, TiN and AuAl₂, and in an earlier test by 38 in VN."}, "notes": ["The spectrum is that of independent particles, without local fields or spin–orbit coupling. The free electrons' damping isn't calculated, but taken as 0.1 eV. The transitions between bands are smeared by 0.1 eV, and their lifetimes, which would smooth peaks and dips, are left out.", "A reflectance is a flat surface's at normal incidence, and the colour is that of its mirror reflection in daylight. They and ε are means over polarisations. The film is free-standing and has that mean ε, and the sunlight is AM1.5G. The sphere is far smaller than the wavelength, and a value for a range is a mean over photon energy.", "The lowest plasmon is taken as the first energy at which ε₁ rises through zero with an ε₂ under 2, or under 5 if that zero is sharp. The strongest peak of energy loss can lie far higher. Over 8 eV ε₁ often grazes zero, so the plasmon can be many eV wide, and another zero could have counted. Its energy hasn't been tested against measurement."], "values": {"unscreened_plasma_energy_of_free_electrons_eV": 2.9, "least_unscreened_plasma_energy_over_polarisations_eV": 2.4, "polarisation_of_plasmon_and_onset": "along a", "lowest_plasmon_eV": 9.64, "interband_onset_eV": null, "reflectance_percent": {"450 nm": 53, "550 nm": 66, "633 nm": 68, "650 nm": 69}, "permittivity_at_633_nm": {"ε1": -11, "ε2": 14}, "interband_ε2": {"0.5 eV": 109, "0.75 eV": 71, "1 eV": 47, "1.25 eV": 36, "1.5 eV": 24, "2 eV": 14, "3 eV": 8.8, "5 eV": 3.4}, "plasmonic_quality_−ε1/ε2_at_633_nm": 0.78, "colour_CIELAB": {"L*": 85, "a*": -2, "b*": 10, "C*": 10}, "sunlight_absorbed_by_an_opaque_piece_percent": 32, "daylight_through_a_10_nm_film_percent": 32, "width_of_hyperbolic_range_eV": 0.0, "absorption_of_a_small_sphere_in_water_um2_per_um3": {"400 to 700 nm": 24, "700 to 1350 nm": 4.0}, "mean_interband_ε2_from_800_to_2500_nm": 53}, "structure": {"cell": {"a": 4.602, "b": 17.392, "c": 9.59}, "sites": [["Ba", "4a", 0, 0, 0], ["Ba", "4c", 0, 0.1968, 0.25], ["Ag", "4c", 0, 0.5546, 0.25], ["Zn", "4c", 0, 0.3967, 0.25], ["Zn", "8f", 0, 0.1823, 0.6172], ["Zn", "8f", 0, 0.3418, 0.5034]], "relaxed_in": "r²SCAN", "starting_structure": "a calculated one from the Alexandria database"}, "ground_state": {"method": "r²SCAN", "program": "dft", "energy_above_hull_meV_per_atom": 73, "magnetic_order": "none"}, "notes_on_the_results": {"notes": ["The free electrons' plasma energy is 2.90 eV (3.4 along a, 2.4 along b and 2.8 along c). The plasmon is given for light polarised along a, where the crystal conducts best. With the transitions between bands, the lowest plasmon lies at 9.64 eV, where that polarisation's ε₁ rises through zero and ε₂, with the free electrons' part, is 0.92.", "For light polarised along a, the ε₂ of the transitions between bands is already over 1 at 0.3 eV, the lowest energy that is looked at, so no onset is given. A clear window, in which it stays under 1 just above the plasmon, is looked for only where the plasmon lies under 5 eV.", "At 633 nm, depending on the polarisation, it reflects 67% along a, 65% along b and 70% along c, a contrast of 5 points.", "The absorption of a small sphere of it in water has no strong, clear peak between 0.5 and 5 eV, but rises to 145 μm² per μm³ by 5 eV. The sphere's plasmon needs ε₁ near −3.5 and a small ε₂.", "From 0.3 eV, the lowest energy that is looked at, to 0.61 eV, ε₁ is negative for one polarisation and positive for another. But to count as hyperbolic it has to be larger in size than ε₂ in both, and no such range is 0.05 eV wide. Within that stretch it comes nearest at 0.47 eV, where ε is −34 + 117i along a, 8.1 + 101i along b and −12 + 148i along c."]}, "run_times": {"this_property": ["r²SCAN single point with independent-particle optics (16 atoms, 192 k-points, 96-point k-mesh for the optics, 229 bands, k·p interpolation between the k-points): 54 s on 16 vCPUs (AMD EPYC)."]}}